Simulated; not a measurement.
{"formula": "CdSiP2", "space_group": "I-42d", "property": "sound speeds, the Debye temperature, and rough estimates of the thermal conductivity", "method": {"name": "Christoffel's equation for sound, starting from the crystal as relaxed in vdW-DF3-opt2", "program": "VASP 6.6.1", "run_in": "vdW-DF3-opt2", "by_quantity": ["Debye temperature, longitudinal speed of sound, transverse speed of sound: vdW-DF3-opt2, from the elastic constants"], "in_general": "The elastic constants, from strained cells in the ground state's own method, give the speeds and the Debye temperature. Cahill's model gives the conductivity of a glass, and Slack's formula a rough one for the crystal, with no scattering calculated and the anharmonicity guessed from Poisson's ratio. In our test on 51 measured crystals, with r²SCAN's elastic constants, Slack's was typically off by a factor of 2.6, either way. The ground state's own program gives the stresses. Our own scripts fit the elastic constants to them, and apply the published formulas."}, "values": {"longitudinal_sound_speed_of_a_polycrystal_in_km/s": 5.76, "shear_sound_speed_of_a_polycrystal_in_km/s": 3.14, "Debye_mean_of_the_sound_speeds_in_km/s": 3.47, "highest_sound_speed_in_any_direction_in_km/s": 6.13, "lowest_sound_speed_in_any_direction_in_km/s": 2.44, "acoustic_impedance_of_a_polycrystal_in_MRayl": 22.8, "Debye_temperature_from_the_elastic_constants_in_K": 373, "least_lattice_thermal_conductivity_at_300_K_by_Cahill's_model_in_W/(m_K)": 0.79, "lattice_thermal_conductivity_at_300_K_by_Slack's_formula_in_W/(m_K)": 6.6}, "structure": {"cell": {"a": 5.681, "c": 10.533}, "sites": [["Cd", "4a", 0, 0, 0], ["Si", "4b", 0, 0, 0.5], ["P", "8d", 0.2938, 0.25, 0.125]], "relaxed_in": "vdW-DF3-opt2", "starting_structure": "a calculated one from the Open Quantum Materials Database"}, "notes_on_the_results": {"notes": ["Sound, from the elastic constants by VASP's vdW-DF3-opt2: in a polycrystal 5.76 km/s lengthwise and 3.14 in shear, from a bulk modulus of 79.0 GPa, a shear modulus of 39.1 GPa and a density of 3.96 g/cm³. Its acoustic impedance is 22.8 MRayl.", "The three waves' speeds in km/s are 5.48, 3.66 and 3.57 along a; 5.12, 3.66 and 3.66 along c. Over all directions they range from 2.44 to 6.13.", "Debye temperature: 373 K, from a mean speed of 3.47 km/s, which is over the single crystal's directions and weights the slowest waves most.", "Cahill's model gives 0.79 W/(m K) at 300 K for the conductivity that its lattice would have as a glass, which is roughly the least that it could have.", "Slack's formula gives 6.6 W/(m K) at 300 K, for 8 atoms in the primitive cell and a Grüneisen parameter of 1.70, which is only guessed from Poisson's ratio, 0.29. No scattering of phonons was calculated."]}, "run_times": {"this_calculation": ["The learned potential PET-OMat, finite-difference Hessian to precondition DFT's relaxation, 5 runs (8 atoms): 7 to 11 s each on 4 vCPUs (AMD EPYC), summing to 45 s.", "VASP, vdW-DF3-opt2 relaxation in a fixed cell for the elastic constants, 5 runs (8 atoms, 5×5×5 k-mesh): from 64 s to 8.9 min (both of those: 2 steps) on 16 vCPUs, summing to 15 min.", "Together these used 4.1 vCPU-hours."]}}